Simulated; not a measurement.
{"formula": "CoZrSbO6", "space_group": "P4_2nm", "property": "altermagnetism and spin splitting", "method": {"name": "r²SCAN+U (U = 2.3 eV on Co)", "program": "dft", "known_error": "Its classing of a given order agreed with a second analysis for all 137 antiferromagnets in our tests, so it is as sure as the calculated order and structure."}, "notes": ["These values belong to the calculated collinear order, which may well not be the real one, and another order would have others.", "In the calculated order, spins are opposed in half of the Co–Co pairs at 4.70 Å and in half at 5.76 Å. The real crystal's pattern can be another.", "The values leave out spin–orbit coupling.", "The remaining notes are on the crystal's structure and ground state.", "In our tests on oxides, the gap in r²SCAN with a U missed measured ones by 0.5 eV on average, and was about as often too wide as too narrow.", "r²SCAN+U can choose the wrong magnetic order, or give one to a crystal that really has none."], "values": {"is_altermagnet": false, "largest_spin_moment_within_a_sphere_μB": 3.07, "best_other_order_less_best_altermagnet_meV_per_magnetic_atom": -13}, "structure": {"cell": {"a": 4.704, "c": 9.405}, "sites": [["Co", "2a", 0, 0, 0], ["Zr", "2a", 0, 0, 0.3307], ["Sb", "2a", 0, 0, 0.6681], ["O", "4c", 0.1878, 0.1878, 0.832], ["O", "4c", 0.2008, 0.2008, 0.5089], ["O", "4c", 0.2029, 0.2029, 0.1654]], "relaxed_in": "r²SCAN+U (U = 2.3 eV on Co)", "starting_structure": "a calculated one from the Alexandria database"}, "ground_state": {"method": "r²SCAN+U", "program": "dft", "energy_above_hull_meV_per_atom": 79, "magnetic_order": "antiferromagnetic", "kind_of_order_is_decided_in_this_method": false}, "notes_on_the_results": {"notes": ["It isn't an altermagnet, since a translation takes one spin's atoms to the other's, which makes the two spins' bands the same at every k-point. Of the orders that were searched, the best altermagnet lies 13 meV per Co higher. That compares the best order of each sort on the structure and k-points of the search's rougher runs, and so leaves out what each gains by relaxing."]}}